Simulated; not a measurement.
{"formula": "Y6NbO12", "space_group": "R-3", "property": "pair of antisites", "of": {"defect": "Nb and Y on each other's sites", "charge": 0}, "method": {"name": "r²SCAN supercell, relaxed in a fixed cell", "program": "dft", "known_error": "It wasn't checked against measurement; in our tests larger cells changed it by up to 0.52 eV, and may change it by more where the two atoms aren't neighbours or leave their sites."}, "notes": ["Two nearby atoms of unlike elements, from among Nb and Y, were exchanged in a ferromagnetic supercell of 57 atoms that repeats every 9.3 Å, and all atoms were relaxed in the fixed cell.", "The remaining notes are on the crystal's structure and ground state.", "r²SCAN can give a metal moments that are too large, or that the real one lacks, and can choose the wrong order."], "caution": "The crystal's structure or ground state is in some doubt; see the notes after the results.", "values": {"energy_to_exchange_two_nearby_atoms_eV": 1.01}, "structure": {"cell": {"a": 9.782, "c": 9.305}, "sites": [["Y", "18f", 0.0492, 0.2603, 0.6498], ["Nb", "3a", 0, 0, 0], ["O", "18f", 0.0363, 0.2231, 0.4004], ["O", "18f", 0.0399, 0.1922, 0.889]], "relaxed_in": "r²SCAN", "starting_structure": "a calculated one from the Alexandria database"}, "ground_state": {"method": "r²SCAN", "program": "dft", "energy_above_hull_meV_per_atom": 30, "magnetic_order": "ferromagnetic"}, "notes_on_the_results": {"notes": ["The cheapest pair is Nb–Y (3.54 Å), whose exchange takes 1.01 eV.", "The mean distance to the atoms that were nearest to each site goes from 2.00 to 2.25 Å with Y on Nb's site (6 O, which end at 2.17 to 2.38 Å) and from 2.29 to 2.05 Å with Nb on Y's site (6 O, which end at 1.96 to 2.18 Å). The distances that shorten by 0.4 Å or more, to under 3.6 Å, are 1 O–O from 2.83 to 2.31 Å, 1 O–O from 3.03 to 2.61 Å, 2 O–O from 3.29 to 2.85 Å, 1 O–O from 3.51 to 3.07 Å, 2 O–O from 3.73 to 3.27 Å and 1 O–O from 4.16 to 3.59 Å.", "It changes the crystal's net moment by −0.07 μB.", "A learned potential (PET-OMat) gave DFT its first guesses, and found no other low minimum by pushing the atoms around this pair, leaving aside any in which it goes back. Also relaxed: Nb–Y (4.01 Å), 0.10 eV higher.", "The remaining notes are on the crystal's structure and ground state.", "The ground state's Fermi level lies about 0.1 eV below a gap of about 3.9 eV, with 1 hole between them for every 19 atoms. The crystal's carriers and moments are those of holes in its anions' p bands. A functional without exact exchange spreads such holes too far, and so can a hybrid on the same symmetric structure. A real crystal would probably trap them, on single anions or in bonds between two, and not be a magnetic metal."]}, "run_times": {"this_property": ["The learned potential PET-OMat, relaxations of a supercell with an antisite pair (57 atoms, 2 defect positions): 51 s on 16 vCPUs (AMD EPYC).", "r²SCAN relaxation in a fixed cell, 3 runs (57 atoms, 3×3×3 k-mesh, spin-polarised): from 3.3 min (10 steps) to 4.0 min (12 steps) on 16 vCPUs (AMD EPYC), summing to 11 min.", "r²SCAN single point, 8 runs (spin-polarised): from 8 s (19 atoms, 81 k-points) to 8.1 min (57 atoms, 180 k-points) on 16 vCPUs (AMD EPYC), summing to 22 min.", "Together these used 9.0 vCPU-hours.", "Its runs, timed or not, include those on the perfect crystal."]}}